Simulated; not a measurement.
{"formula": "Pt2TiSn", "space_group": "Cmcm", "property": "plasma frequency and Fermi velocity", "method": {"name": "r²SCAN", "program": "The DFT code and BoltzTraP2 26.3.1", "known_error": "In our tests on 28 metals, its plasma frequencies missed the measured ones by 13% in the median and were mostly too high, most of all in the magnets Fe and FeSn, at 1.7 and 2.6 times the measured."}, "notes": ["BoltzTraP2 interpolated the bands from 1777 irreducible k-points. The sums over the Fermi surface are at 300 K, without spin–orbit coupling. The plasma frequency is Drude's, unscreened. All electrons are taken to have one mean free path λ, which isn't calculated. Correlations that make electrons heavier are left out."], "structure": {"cell": {"a": 3.201, "b": 12.894, "c": 6.794}, "sites": [["Pt", "8f", 0, 0.1047, 0.0389], ["Ti", "4c", 0, 0.4745, 0.25], ["Sn", "4c", 0, 0.7452, 0.25]], "relaxed_in": "r²SCAN", "starting_structure": "a calculated one from the Alexandria database"}, "values": {"plasma_frequency_eV": 3.86, "rms_fermi_velocity_1e5_m_per_s": 4.58, "resistivity_times_mean_free_path_1e-16_ohm_m2": 16.4, "lowest_plasma_frequency_eV": 3.15, "highest_plasma_frequency_eV": 4.9, "resistivity_times_mean_free_path_along_best_axis_1e-16_ohm_m2": 10.9, "resistivity_times_mean_free_path_along_worst_axis_1e-16_ohm_m2": 24.9}, "ground_state": {"method": "r²SCAN", "program": "dft", "energy_above_hull_meV_per_atom": 109, "magnetic_order": "none"}, "notes_on_the_results": {"notes": ["The plasma frequency is 4.90 eV along a, 3.29 along c and 3.15 along b, with a root mean square of 3.86. On their own k-mesh, these sums have 0.48 states per eV and atom at the Fermi level.", "The resistivity times λ is 10.9 × 10⁻¹⁶ Ω m² along a, 19.5 along c and 24.9 along b, with a harmonic mean of 16.4."]}, "run_times": {"this_property": ["r²SCAN single point with band energies (8 atoms, 288 k-points, bands at 120 k-points): 33 s on 4 vCPUs (Intel Xeon).", "r²SCAN single point with band energies, 7 runs (8 atoms, 288 k-points): from 7 s (bands at 261 k-points) to 18 s (bands at 320 k-points) on 16 vCPUs, summing to 98 s.", "BoltzTraP2, band interpolation and Boltzmann transport, 4 runs (8 atoms, 6 bands): from 6 s (120 irreducible k-points) to 23 s (1,777 irreducible k-points) on 4 vCPUs (AMD EPYC), summing to 42 s.", "Together these used 31 vCPU-minutes."]}}